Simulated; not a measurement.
{"formula": "Ba5SrCa2", "space_group": "Pmc2_1", "property": "Bader charges", "method": {"name": "r²SCAN, with Bader's analysis of the density", "program": "our DFT code", "known_error": "In our tests on over 100 crystals, our DFT code's and VASP's mean charges of an element differed by 0.01 e in the median, and by about 0.3 e at most, in perchlorates, where our DFT code's match a calculation with all the electrons."}, "notes": ["Sites are numbered by element in the order of the structure's list, and are given only where an element's atoms differ by 0.05 e or more.", "A Bader charge is not an oxidation state: in a salt it's usually smaller, and in an alloy it also counts how the atoms share the space.", "Our own script averages the atoms' charges, and gives any maximum of the density on a bond between two like atoms of a non-metal or metalloid to those atoms.", "Electrons between the atoms, as in an electride, count as an atom's unless the density has a maximum there."], "caution": "The crystal's structure or ground state is in some doubt; see the notes after the results.", "values": {"mean_charges_e": {"Ba": 0.26, "Sr": -0.06, "Ca": -0.62}, "charges_of_unlike_sites_e": {"Ba1": 0.22, "Ba2": -0.03, "Ba3": 0.35, "Ba4": 0.46, "Ba5": 0.31}, "mean_basin_volumes_Å3": {"Ba": 55.5, "Sr": 58.0, "Ca": 66.9}}, "structure": {"cell": {"a": 6.995, "b": 8.797, "c": 15.254}, "sites": [["Ba", "2a", 0, 0.0026, 0], ["Ba", "2a", 0, 0.2563, 0.2539], ["Ba", "2a", 0, 0.4943, 0.0084], ["Ba", "2b", 0.5, 0, 0.1716], ["Ba", "2b", 0.5, 0.2596, 0.4212], ["Sr", "2a", 0, 0.2553, 0.7561], ["Ca", "2b", 0.5, 0.2532, 0.9196], ["Ca", "2b", 0.5, 0.4984, 0.6731]], "relaxed_in": "r²SCAN", "starting_structure": "a calculated one from the Alexandria database"}, "ground_state": {"method": "r²SCAN", "program": "our DFT code", "energy_above_hull_meV_per_atom": 0, "magnetic_order": "ferrimagnetic", "kind_of_order_is_decided_in_this_method": false}, "notes_on_the_results": {"notes": ["The remaining notes are on the crystal's structure and ground state.", "The crystal's relaxation moved far from the starting structure.", "The crystal's relaxation began in space group Pbam with 16 atoms in the primitive cell, and didn't keep that symmetry.", "The magnetic order is undecided, since no other order was obtained on this structure. DFT often gives a metal weak moments that the real one lacks, so this one's may not be real."]}, "run_times": {"this_property": ["Our DFT code, r²SCAN single point with Bader charges, 2 runs (16 atoms, 144 k-points, spin-polarised): 20 to 40 min each on 16 vCPUs (AMD EPYC)."]}}